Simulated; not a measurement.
{"formula": "GaHfTa2N2", "space_group": "P6_3/mmc", "property": "relaxed structure and formation energy", "method": {"name": "r²SCAN", "program": "dft", "known_error": "On compounds other than oxides and halides in our tests, it missed measured formation enthalpies by 0.06 eV per atom and volumes by 1.6% on average. Its competing phases and elements may have used any of our builds. Put on one zero, their energies agreed within 0.13 meV per atom in nine of ten, but about one magnetic run in fifty ended in another state."}, "notes": ["A learned potential took the relaxation's first steps, and DFT finished it. No distortion of lower symmetry was looked for, except any that an order of spins or orbitals brings, so the crystal may be unstable against one.", "The values with spin–orbit coupling rest on a further run, with no atom moved. All the others leave it out.", "The hull is built from a list of measured and predicted phases of these elements, in the same method. Most of those were relaxed by a learned potential and then loosely by DFT, which in a few left the potential's cell as it was.", "In our tests the cohesive energies of 22 transition metals missed by 0.4 eV per atom on average, and a compound carries its elements' errors in proportion.", "The states at the Fermi level are averaged over about 0.1 eV.", "Our list of phases has no other structure of this formula, so none was compared."], "structure": {"cell": {"a": 3.081, "c": 19.124}, "sites": [["Ga", "2b", 0, 0, 0.25], ["Hf", "2a", 0, 0, 0], ["Ta", "4f", "1/3", "2/3", 0.1365], ["N", "4f", "1/3", "2/3", 0.5684]], "relaxed_in": "r²SCAN", "before_relaxation": {"source": "a calculated one, made by putting other elements into a structure from the Materials Project or the Crystallography Open Database and relaxing it with the learned potential PET-OMat", "space_group": "P6_3/mmc", "cell": {"a": 3.093, "c": 19.289}, "sites": [["Ga", "2b", 0, 0, 0.25], ["Hf", "2a", 0, 0, 0], ["Ta", "4f", "1/3", "2/3", 0.136], ["N", "4f", "1/3", "2/3", 0.5685]]}}, "values": {"formation_energy_eV_per_atom": -1.081, "energy_above_hull_meV_per_atom": 120, "cohesive_energy_eV_per_atom": 6.86, "band_gap_eV": 0.0, "states_at_fermi_level_per_eV_per_atom": 0.4, "unenhanced_sommerfeld_coefficient_mJ_per_K2_per_mol_of_atoms": 0.95, "density_g_per_cm3": 13.48, "volume_Å3_per_atom": 13.1, "magnetic_order": "none", "formation_energy_with_spin_orbit_eV_per_atom": -1.079, "band_gap_with_spin_orbit_eV": 0.0, "states_at_fermi_level_with_spin_orbit_per_eV_per_atom": 0.35, "dimensions_of_bonding": 3, "is_polar": false, "nearest_neighbours_Å": {"Ta–N": 2.2, "Hf–N": 2.21, "Ga–Ta": 2.81}, "neighbours": {"Ga": "6 Ta at 2.81 Å and 6 Ga at 3.08 Å [anticuboctahedron]", "Hf": "6 N at 2.21 Å, 6 Hf at 3.08 Å and 6 Ta at 3.16 Å [HfN₆ octahedron]", "Ta": "3 N at 2.20 Å, 3 Ga at 2.81 Å, 6 Ta at 3.08 Å and 3 Hf at 3.16 Å", "N": "3 Ta at 2.20 Å and 3 Hf at 2.21 Å [NTa₃Hf₃ octahedron]"}, "lowest_mixture_of_other_formulas": [{"formula": "HfN", "space_group": "P6_3/mmc", "share_of_atoms": 0.333, "formation_energy_eV_per_atom": -1.918, "structure_is_from": "OQMD"}, {"formula": "TaN", "space_group": "P-62m", "share_of_atoms": 0.303, "formation_energy_eV_per_atom": -1.359, "structure_is_from": "the Materials Project"}, {"formula": "Ta10Ga6N", "space_group": "P-31m", "share_of_atoms": 0.261, "formation_energy_eV_per_atom": -0.487, "structure_is_by_analogy": true}, {"formula": "Ta5Ga13", "space_group": "Cmmm", "share_of_atoms": 0.103, "formation_energy_eV_per_atom": -0.232, "structure_is_by_analogy": true}], "energy_above_that_mixture_meV_per_atom": 120}, "notes_on_the_results": {"notes": ["Through its 6 N, Hf shares edges with 6 Hf and 6 Ta, and corners with 6 Ta. Through its 3 N, Ta shares edges with 3 Hf, and corners with 3 Hf and 6 Ta (Ta–N–Ta 89°). That count leaves out Ga.", "The formation energy is relative to α-Ga, hcp Hf, bcc Ta and N₂ molecules.", "The HfN in the mixture lies 39 meV per atom below a measured form, which is in space group Fm-3m (COD 1539063).", "No lower state came from starting with parallel or opposed spins."]}, "run_times": {"relaxation_and_ground_state": ["r²SCAN single point, 9 runs: from 7 s (12 atoms, 288 k-points, light settings) to 75 s (24 atoms, 144 k-points, spin-polarised, light settings) on 4 vCPUs (Intel Xeon), summing to 3.6 min.", "r²SCAN single point, 2 runs (spin-polarised, light settings): 7 s (12 atoms, 288 k-points) and 28 s (24 atoms, 144 k-points) on 16 vCPUs (Intel Xeon).", "r²SCAN relaxation, 2 runs (12 atoms, 5 steps): 27 s (768 k-points) and 29 s (288 k-points) on 4 vCPUs (Intel Xeon).", "r²SCAN single point with band energies (12 atoms, 338 k-points, bands at 153 k-points): 19 s on 4 vCPUs (Intel Xeon 6975P-C).", "r²SCAN single point with density of states (12 atoms, 200 k-points, 1,600-point k-mesh for the density of states): 20 s on 4 vCPUs (Intel Xeon 6975P-C).", "r²SCAN+SOC single point with density of states (12 atoms, 200 k-points, 1,600-point k-mesh for the density of states): 3 s on one H100 GPU.", "Together these used 30 vCPU-minutes and 3 s of an H100."]}}